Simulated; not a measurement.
{"material": "amorphous Si₈₂Al₁₁B₇ oxynitride with 10% N", "family": "silicate glasses and oxynitrides", "design": {"base": "Si", "second": "B", "second_percent": 7, "third": "Al", "third_percent": 11, "fourth": null, "fourth_percent": 0, "nitrogen": 10}, "nominal_atomic_percent": {"Al": 3.9, "B": 2.48, "N": 6.45, "O": 58.07, "Si": 29.09}, "method": "One cell of this glass, which learned potentials quenched from the melt and DFT then relaxed. One cell's values scatter about the glass's. Springs kept the hot anions from pairing. So fast a quench leaves more disorder than a real glass has, and the composition may really crystallise or unmix. VASP then calculated the cells in r²SCAN+rVV10 at one k-point, without spin. A cell counts as relaxed if no force is over 0.15 eV/Å. A learned potential proposes how the ions follow a strain or a field, and directions in which it slides are pinned. That can leave one cell's modulus a fifth too high. The moduli are Voigt's averages, an upper bound. Neighbours are counted within 1.32 times the cation's usual distance to its three nearest anions, and their means are over the cations. The mean bond length averages each kind of bond's median. The formation energy is from the elements' crystals and molecules, whose runs had their own cutoff and k-meshes, with no correction. The electrons' responses are plain r²SCAN's. The spectrum is of independent electrons on a finer mesh, with the empty bands raised by HSE06's shift. Tauc's line is fitted where α is 30,000 to 200,000 per cm, and no gap is given where it ends well below the cells' lowest transitions. The index is at 633 nm, from ε∞ in a finite field, with that spectrum's dispersion.", "check_against_measurements": {"summary": "Against measurements on dense films and bulk glasses of oxides and oxynitrides, this method's mean error, and its root-mean-square error in a change, were: density 1% low and 5% (45 cases); Young's modulus 18% low and 21% (29 cases); index 1% high and 3% (34 cases); dielectric constant κ 3% low and 37% (76 cases); Tauc gap 13% low and 23% (31 cases, and 1 with no value). Over amorphous materials of all sorts, they were 1% high and 2% for 50 bond lengths, and 1% high and 13% for 53 coordination numbers. No formation energy or thermal conductivity was compared.", "properties": {"density": {"bar": "met", "least_change_taken_as_resolved": "12%"}, "Young's modulus": {"bar": "missed, with an error in a change of 21% (23% among films), against a bar of 11% and 64% for predicting no change", "least_change_taken_as_resolved": "26%"}, "refractive index": {"bar": "missed, with an error in a change of 4.1% among films, against a bar of 3.5% and 19% for predicting no change", "least_change_taken_as_resolved": "7%"}, "dielectric constant κ": {"bar": "missed, with an error in a change of 37% (45% among films), against a bar of 15% and 90% for predicting no change", "least_change_taken_as_resolved": "57%"}, "Tauc gap": {"bar": "missed, with an error in a change of 23%, against a bar of 9% and 39% for predicting no change", "least_change_taken_as_resolved": "26%"}, "mean bond length": {"bar": "missed, with an error in a change of 2.7% among films, against a bar of 2% and 22% for predicting no change", "least_change_taken_as_resolved": "4%"}, "mean coordination number": {"bar": "missed, with an error in a change of 13% (15% among films), against a bar of 10% and 69% for predicting no change", "least_change_taken_as_resolved": "17%"}}}, "caution": "Some of these results are doubtful; see the notes after them.", "atoms_in_the_cell": {"Al": 4, "B": 3, "N": 7, "O": 58, "Si": 29}, "density_g_per_cm3": 2.377, "youngs_modulus_gpa": 83.211, "mean_coordination": 3.889, "mean_bond_length_angstrom": 1.634, "formation_energy_ev_per_atom": -2.717, "static_dielectric_constant": 4.43, "refractive_index": 1.542, "tauc_gap_ev": 5.824, "bulk_modulus_gpa": 45.645, "shear_modulus_gpa": 34.783, "electronic_dielectric_constant": 2.347, "hse06_gap_between_levels_at_gamma_ev": 5.765, "failures": [], "structure_from_the_learned_potential": {"cubic_cell_side_angstrom": 11.167, "positions_angstrom": {"Al": [[1.169, 6.278, 2.985], [2.445, 3.723, 2.113], [7.07, 4.324, 4.843], [10.082, 8.041, 1.358]], "B": [[10.917, 4.23, 1.697], [4.377, 6.002, 8.574], [5.556, 6.553, 4.842]], "N": [[1.618, 11.105, 10.913], [0.93, 5.014, 1.533], [5.454, 3.493, 5.166], [0.376, 1.12, 8.43], [9.56, 2.309, 7.578], [9.842, 3.562, 1.816], [10.32, 10.066, 4.275]], "O": [[6.972, 10.434, 2.808], [4.132, 0.547, 0.346], [3.291, 5.174, 8.743], [1.774, 7.233, 0.129], [5.63, 5.51, 8.858], [4.325, 5.986, 5.049], [8.112, 6.782, 6.264], [6.066, 8.757, 1.205], [2.904, 1.842, 9.533], [9.782, 10.802, 6.834], [4.768, 9.856, 7.409], [2.581, 10.953, 8.036], [1.67, 9.186, 3.984], [0.029, 7.723, 5.53], [8.817, 0.15, 9.164], [2.938, 2.895, 0.736], [10.215, 5.494, 6.778], [3.722, 4.348, 3.08], [7.16, 4.431, 10.758], [7.746, 1.778, 2.643], [7.017, 1.827, 6.468], [5.804, 7.804, 5.374], [4.377, 6.98, 0.388], [8.508, 3.721, 4.149], [5.229, 2.68, 10.532], [3.34, 10.562, 5.362], [4.452, 1.265, 6.687], [10.342, 6.614, 0.411], [6.887, 7.013, 10.606], [6.704, 8.273, 7.792], [5.746, 0.963, 4.355], [10.117, 0.729, 0.094], [2.811, 3.875, 5.5], [1.353, 3.144, 3.367], [1.435, 6.156, 7.217], [2.968, 11.071, 2.588], [1.097, 3.69, 8.146], [4.215, 7.289, 8.132], [1.246, 0.564, 4.445], [7.898, 10.403, 0.308], [8.312, 5.725, 8.744], [7.719, 1.799, 10.974], [10.787, 9.328, 0.463], [8.562, 8.463, 1.993], [0.802, 5.454, 9.795], [10.136, 1.665, 3.672], [7.126, 2.916, 8.726], [7.872, 4.273, 6.62], [0.805, 5.382, 4.672], [6.565, 5.863, 4.267], [8.067, 9.198, 5.657], [2.665, 7.001, 2.523], [5.228, 8.91, 9.877], [0.344, 0.017, 2.105], [8.226, 0.409, 4.801], [3.218, 9.192, 0.952], [11.078, 7.601, 2.952], [0.397, 2.881, 5.896]], "Si": [[1.354, 3.648, 4.866], [3.032, 7.601, 1.075], [0.15, 8.701, 4.215], [0.642, 6.1, 0.079], [9.048, 2.711, 3.032], [1.696, 5.142, 8.482], [8.655, 5.624, 7.183], [7.941, 2.76, 7.37], [3.806, 2.029, 10.881], [7.135, 8.064, 6.246], [8.604, 0.476, 10.753], [5.195, 8.597, 8.296], [6.793, 2.919, 10.3], [0.308, 6.236, 6.082], [2.403, 10.654, 4.059], [0.101, 10.841, 0.538], [5.576, 1.894, 5.687], [4.123, 4.404, 4.641], [3.736, 10.978, 6.885], [11.041, 0.371, 3.597], [0.117, 2.602, 7.497], [9.899, 0.662, 8.079], [1.846, 0.631, 9.258], [7.146, 0.619, 3.62], [5.634, 7.915, 11.1], [2.958, 10.777, 0.946], [9.087, 10.397, 5.429], [7.434, 9.508, 1.587], [7.001, 5.673, 9.736]]}}, "structure_relaxed_by_dft": {"cubic_cell_side_angstrom": 11.144, "positions_angstrom": {"Al": [[1.151, 6.246, 2.968], [2.432, 3.711, 2.094], [7.06, 4.329, 4.823], [10.054, 8.009, 1.356]], "B": [[10.876, 4.198, 1.674], [4.38, 5.991, 8.564], [5.53, 6.552, 4.833]], "N": [[1.618, 11.081, 10.888], [0.913, 4.984, 1.514], [5.444, 3.5, 5.158], [0.366, 1.124, 8.428], [9.535, 2.309, 7.566], [9.791, 3.54, 1.768], [10.293, 10.053, 4.259]], "O": [[6.974, 10.401, 2.841], [4.137, 0.531, 0.329], [3.295, 5.163, 8.745], [1.773, 7.193, 0.116], [5.64, 5.502, 8.835], [4.297, 5.982, 5.039], [8.1, 6.78, 6.252], [6.036, 8.743, 1.229], [2.913, 1.824, 9.493], [9.77, 10.785, 6.823], [4.772, 9.858, 7.409], [2.557, 10.921, 8.002], [1.668, 9.168, 3.965], [0.031, 7.709, 5.515], [8.794, 0.14, 9.158], [2.93, 2.874, 0.724], [10.202, 5.476, 6.761], [3.706, 4.335, 3.067], [7.153, 4.436, 10.76], [7.721, 1.77, 2.63], [6.985, 1.82, 6.48], [5.785, 7.801, 5.375], [4.371, 6.952, 0.388], [8.49, 3.711, 4.133], [5.223, 2.683, 10.508], [3.359, 10.523, 5.345], [4.416, 1.28, 6.674], [10.308, 6.598, 0.388], [6.883, 7.021, 10.588], [6.702, 8.271, 7.791], [5.726, 0.961, 4.36], [10.094, 0.724, 0.112], [2.796, 3.851, 5.485], [1.338, 3.13, 3.343], [1.45, 6.141, 7.195], [2.992, 11.05, 2.582], [1.126, 3.667, 8.103], [4.216, 7.281, 8.125], [1.262, 0.566, 4.442], [7.877, 10.378, 0.332], [8.312, 5.719, 8.732], [7.7, 1.797, 10.959], [10.763, 9.3, 0.471], [8.539, 8.428, 2.004], [0.786, 5.427, 9.754], [10.125, 1.668, 3.641], [7.124, 2.941, 8.717], [7.853, 4.275, 6.596], [0.801, 5.365, 4.652], [6.54, 5.862, 4.249], [8.042, 9.2, 5.643], [2.653, 6.965, 2.522], [5.21, 8.91, 9.876], [0.374, 0.007, 2.104], [8.218, 0.445, 4.808], [3.195, 9.16, 0.953], [11.053, 7.583, 2.936], [0.372, 2.872, 5.87]], "Si": [[1.341, 3.629, 4.845], [3.022, 7.569, 1.074], [0.148, 8.685, 4.197], [0.629, 6.071, 0.063], [9.026, 2.707, 3.007], [1.707, 5.121, 8.459], [8.643, 5.619, 7.167], [7.921, 2.767, 7.354], [3.806, 2.016, 10.845], [7.122, 8.062, 6.241], [8.582, 0.471, 10.746], [5.188, 8.594, 8.292], [6.786, 2.928, 10.289], [0.317, 6.224, 6.066], [2.418, 10.627, 4.048], [0.108, 10.812, 0.54], [5.554, 1.904, 5.687], [4.107, 4.397, 4.63], [3.726, 10.957, 6.869], [11.031, 0.374, 3.589], [0.116, 2.593, 7.477], [9.873, 0.662, 8.074], [1.839, 0.622, 9.234], [7.129, 0.627, 3.628], [5.618, 7.905, 11.091], [2.958, 10.749, 0.94], [9.07, 10.392, 5.418], [7.413, 9.48, 1.609], [7.0, 5.673, 9.727]]}}, "notes_on_the_results": {"known_limit": "Over the 6 cells of amorphous Si₈₂Al₁₁B₇ oxynitride with 10% N, 2 of the 15 B atoms have only two neighbours. The learned potential's fast quench often leaves such atoms, so boron's coordination here, and the properties that depend on it, needn't be a real glass's."}, "run_times": ["melt and quench on the learned potential PET-MAD-S 1.6 (with VASP's single points, to correct its pressure), 6 runs (99 to 104 atoms): 4,128 to 4,385 s each on 4 vCPUs (AMD EPYC).", "r²SCAN+rVV10 relaxation in VASP, 6 runs (99 to 104 atoms): 273 to 668 s each on 16 vCPUs (AMD EPYC, Intel Xeon).", "r²SCAN response to a field in VASP, 4 runs (99 to 101 atoms): 1,029 to 1,500 s each on 16 vCPUs (AMD EPYC, Intel Xeon).", "r²SCAN response to a field in VASP (again, by damped steps, as the Born charges had missed their sum rule), 3 runs (99 to 101 atoms): 724 to 1,250 s each on 16 vCPUs (AMD EPYC).", "r²SCAN+rVV10 force constants in VASP, 4 runs (99 to 101 atoms): 264 to 711 s each on 16 vCPUs (AMD EPYC, Intel Xeon).", "r²SCAN+rVV10 elastic constants in VASP, 6 runs (99 to 104 atoms): 718 to 1,244 s each on 16 vCPUs (AMD EPYC, Intel Xeon).", "HSE06 levels in VASP, 4 runs (99 to 101 atoms): 86 to 161 s each on 16 vCPUs (AMD EPYC).", "r²SCAN optical spectrum in VASP, 4 runs (99 to 101 atoms): 448 to 598 s each on 16 vCPUs (AMD EPYC, Intel Xeon)."]}